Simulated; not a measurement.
{"step": "Al(N(CH3)2)F* → AlF* + N(CH3)2*", "face": "Al₃Ta(110)", "about": "Part of a network of reactions for the thermal atomic layer deposition of Al3Ta on itself. The slab was cut from the crystal at rev-vdW-DF2's lattice (a = 3.846, c = 8.550 Å), and is 8.1 Å thick, with its lowest 57% of atoms held and Al outermost. In rev-vdW-DF2 it had the lowest surface energy of 23 endings of 9 low-index faces that aren't polar, each in its smallest cell, at chemical potentials midway between those of the film's equilibria with its two neighbouring solids. In rev-vdW-DF2's tests of this slab with Cl, CO and an adatom, a finer k-mesh than the energies' moved an energy of adsorption by up to 0.01 eV (0.7%), a wider cell (where the site was the same) by 0.01 eV (0.6%), and more held layers by 0.04 eV (2.3%), where the percentages are of those energies' mean size.", "method": "Plane-wave PAW DFT in our DFT code. rev-vdW-DF2 made the structures and vibrations, from starts that learned potentials proposed, and r²SCAN+rVV10, optB88-vdW and RPBE are single points on those structures. optB88-vdW is close kin to rev-vdW-DF2, so their agreement shows little, and RPBE has no dispersion, so it binds large fragments too weakly. A star marks what is adsorbed. Each fragment is alone in its cell on a clean face, where a film that grows is crowded and rough. Energies are electronic, with no zero-point energy unless they say so. The slab is Al66Ta18, with its lowest 48 atoms held, in a cell of 1.40 nm² by 25 Å, with a dipole correction. Its k-mesh is 2×2 shifted for structures and 3×3 for energies, which are extrapolated from a Gaussian smearing of 0.2 eV. Each energy had a search for lower electronic states. rev-vdW-DF2's also tested for a magnet, and the other methods have spin only where it found one. Wavenumbers are with the slab held still, so by the reduced mass the stretch of a bond to one of its atoms is too low, by up to about half where that atom is much the lighter. Reactants and products are each at their lowest found, and apart, from runs that aren't among those timed here. Atoms count as bonded within 1.22 times the sum of their covalent radii plus 0.1 Å, and hollows of different stacking aren't told apart.", "search": "The learned potential PET-MAD began 18 scans and 40 guesses with the bonds half made, and refined the lowest, which it also tried at 24 other places. Another learned potential climbed from 32 copies of the lowest tops. DFT tried 3 of the lowest paths, and a lower one may exist. Moves between sites and conformers are taken to be faster than the step. One calculator jumped between all these structures, which is the likely cause of any warning on its trajectory's energy.", "known_errors": ["Against 15 barriers of small molecules on Ru, Rh, Ir and NiAl, derived from measurements (three are those of functionals that match molecular beams, one of them RPBE), the mean absolute error was 0.41 eV (46% of the mean size) in rev-vdW-DF2, 0.50 (55%) in r²SCAN+rVV10, 0.35 (39%) in optB88-vdW and 0.16 (18%) in RPBE. On average rev-vdW-DF2 put the 7 from the gas 0.56 eV (77%) too low, the 5 splittings on the surface 0.29 eV (31%) too low and the 3 recombinations 0.28 eV (22%) too high. In rev-vdW-DF2, 29 differences between them of over 0.2 eV (0.87 on average) were 58% off, and 86% had the right sign. So rev-vdW-DF2 missed our pass mark (0.2 eV and 25%, with differences under 50% off and 85% right in sign). RPBE met it. Trends between faces are barely tested. No measured case had a halogen, a precursor or a large ligand, or was on Mo or a silicide.", "In all 26 whole reactions that were checked against tabulated enthalpies (of metal halides, carbonyls and RuO₄), all four methods put the way from the gaseous precursor to the film too far uphill, by a mean 1.6 to 1.9 eV a molecule (47% to 57% of the mean size). Their spread doesn't show this error, and how it's shared among the steps is unknown.", "A random 162 steps were searched again on PET-MAD alone, about three times as hard and from another seed. In rev-vdW-DF2 its top was over 0.1 eV lower (about 14% of a typical barrier) in 24, and that much higher in 11. Only 10 of the lower ones were converged saddles that lead to the products, and those were at most 0.5 eV lower.", "As a test of the program alone, VASP made r²SCAN+rVV10 single points on the same structures for 1099 steps of smaller fragments without spin. Its barriers differed from our DFT code's by a mean 0.004 eV (0.6% of their mean size), and by at most 0.03."], "outcome": "The top is a saddle that was converged on DFT's forces, with a negative curvature along its mode. DFT relaxations from its two sides gave the structures before and after it. Those could stop at 0.05 eV/Å, so either may be a shelf and no true minimum.", "top_above_the_reactants_eV": {"rev-vdW-DF2": 1.11, "r²SCAN+rVV10": 1.21, "optB88-vdW": 1.12, "RPBE": 1.08, "range": "0.13 eV, 12% of their mean size (0.10 eV without RPBE)"}, "reaction_energy_eV": {"rev-vdW-DF2": 0.65, "r²SCAN+rVV10": 0.81, "optB88-vdW": 0.67, "RPBE": 0.5, "range": "0.31 eV, 47% of their mean size (0.16 eV without RPBE)", "signs": "agree"}, "rates": {"about": "By transition-state theory, at kT/h over the highest in free energy of the top and the two sides, with no tunnelling, diffusion or count of equivalent paths. Where two fragments meet, a constant is per site, and is to be multiplied by both coverages. The adsorbate's atoms vibrate harmonically on a rigid slab, with imaginary modes and those under 50 cm⁻¹ raised to that, which understates the entropy of what is loosely bound.", "°C": [200, 300, 400], "forward": {"rev-vdW-DF2_zero_point_change_to_the_top_eV": -0.04, "rev-vdW-DF2_prefactor_over_the_top_at_300_°C_per_s": "1.0e+13", "log10_rate_constant_per_s": {"rev-vdW-DF2": [1.6, 3.7, 5.1], "r²SCAN+rVV10": [0.5, 2.7, 4.3], "optB88-vdW": [1.5, 3.5, 5.0], "RPBE": [1.9, 3.8, 5.2], "range": [1.4, 1.1, 0.9], "range_without_RPBE": [1.1, 1.0, 0.8]}}, "backward": {"rev-vdW-DF2_zero_point_change_to_the_top_eV": -0.02, "rev-vdW-DF2_prefactor_over_the_top_at_300_°C_per_s": "2.8e+12", "log10_rate_constant_per_s": {"rev-vdW-DF2": [7.8, 8.6, 9.2], "r²SCAN+rVV10": [8.3, 9.0, 9.5], "optB88-vdW": [7.8, 8.6, 9.2], "RPBE": [6.4, 7.4, 8.2], "range": [1.9, 1.6, 1.3], "range_without_RPBE": [0.5, 0.4, 0.3]}}}, "in_rev-vdW-DF2": {"apart": {"Al(N(CH3)2)F*": "Al to 4 Al and 1 Ta; N to 1 Al", "AlF*": "Al to 5 Al", "N(CH3)2*": "N to 2 Al"}, "along_the_path": {"before": {"eV_against_the_top_on_the_structures_mesh": -1.11, "parting_Al1–N6_Å": 1.95, "bonded": "Al to 4 Al and 1 Ta; N to 1 Al"}, "top": {"eV_against_the_top_on_the_structures_mesh": 0.0, "parting_Al1–N6_Å": 2.82, "bonded": "Al to 3 Al and 1 Ta; N to 1 Al"}, "after": {"eV_against_the_top_on_the_structures_mesh": -0.52, "parting_Al1–N6_Å": 3.73, "bonded": "Al to 4 Al and 1 Ta; N to 2 Al"}}, "at_the_top": {"bonds_to_the_slab_Å": {"Al1–Ta(s)": [2.6], "Al1–Al(s)": [2.67, 2.74, 3.08], "N6–Al(s)": [1.92]}, "own_bonds_Å": {"C2–N6": 1.47, "N6–C7": 1.47, "Al1–F11": 1.67}, "bader_charge_e": -0.75, "bader_charges_e": {"Al1": 0.94, "C2": 0.31, "N6": -1.41, "C7": 0.3, "F11": -0.89}, "work_function_eV": {"clean": 4.01, "with_it": 4.1}, "d_band_centre_of_the_bonded_atoms_when_clean_eV": 0.47, "largest_move_of_a_slab_atom_Å": 0.17, "wavenumbers_cm-1": "190i 67 82 89 124 130 160 170 220 222 233 264 271 474 792 907 1032 1071 1110 1124 1215 1387 1407 1415 1427 1440 1460 2876 2883 2922 2930 2959 2977", "structure_Å": "Al1 0.00 0.00 1.34; C2 2.21 -2.67 2.83; H3 3.17 -2.83 3.35; H4 1.95 -3.60 2.30; H5 1.44 -2.48 3.61; N6 2.29 -1.55 1.89; C7 2.80 -0.35 2.58; H8 2.83 0.51 1.89; H9 2.18 -0.08 3.45; H10 3.84 -0.52 2.94; F11 -0.21 0.37 2.96; Ta(s) 0.17 0.31 -1.23; Al(s) 1.58 -1.90 0.15; Al(s) -1.23 2.47 -0.03; Al(s) -1.27 -1.99 0.08"}}, "run_times": ["a search for a fragment's poses with the learned potential PET-MAD (95 atoms): 724 s on 16 vCPUs (Intel Xeon).", "a search for a step's saddles with the learned potential PET-MAD (95 atoms): 534 s on 16 vCPUs (AMD EPYC).", "rev-vdW-DF2 search for a saddle and its ends in our DFT code, with the learned potential PET-MAD choosing the steps, 2 runs (95 atoms): 348 to 2,093 s each on 16 vCPUs (AMD EPYC).", "rev-vdW-DF2 relaxation of a slab in our DFT code (84 atoms): 35 s on 16 vCPUs (AMD EPYC).", "rev-vdW-DF2 single point on a slab in our DFT code, with a search for lower electronic states, 3 runs (84 to 95 atoms): 18 to 240 s each on 16 vCPUs (AMD EPYC).", "r²SCAN+rVV10 single point on a slab in our DFT code, with a search for lower electronic states, 2 runs (84 to 95 atoms): 126 to 142 s each on 16 vCPUs (AMD EPYC).", "optB88-vdW single point on a slab in our DFT code, with a search for lower electronic states, 2 runs (84 to 95 atoms): 29 to 77 s each on 16 vCPUs (AMD EPYC).", "RPBE single point on a slab in our DFT code, with a search for lower electronic states, 2 runs (84 to 95 atoms): 28 to 70 s each on 16 vCPUs (AMD EPYC, Intel Xeon).", "searches for saddles and their ends with a learned potential, and not DFT (95 atoms): 37 s on one shared H100.", "rev-vdW-DF2 force constants of an adsorbate by finite differences in our DFT code, 2 runs (95 atoms): 463 to 847 s each on 16 vCPUs (AMD EPYC, Intel Xeon)."]}